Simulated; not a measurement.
{"formula": "Cs2BaSrBr6", "space_group": "P2_1/c", "property": "effective masses", "method": {"name": "r²SCAN+rVV10 without spin–orbit coupling or phonons, as the bare bands' conductivity masses, averaged over each edge's carriers at 300 K", "program": "The DFT code and BoltzTraP2 26.3.1", "known_error": "We have no test on bands as narrow as its holes', whose masses depend strongly on the functional, and whose real carriers often hop as small polarons, while in our tests the electrons' masses of 12 semiconductors were 8% off HSE06's."}, "notes": ["A carrier's mass is the harmonic mean over directions.", "The distance to the next band is the least at one k-point, among the states within 0.1 eV of the edge.", "Coordinates of k are in the reciprocal axes of the conventional cell.", "The remaining notes are on the crystal's structure and ground state.", "The gap of a halide in r²SCAN+rVV10 is typically 25 to 35% too narrow, by our tests."], "caution": "Some of these results are doubtful; see the notes after them.", "values": {"electron_mass_mₑ": 0.37, "electron_masses_by_direction_mₑ": {"along b": 0.37, "across that direction": 0.38}, "electron_density_of_states_mass_mₑ": 0.37, "effective_density_of_conduction_states_at_300_K_per_cm3": 5.6e+18, "conduction_bottom_at": "Γ", "distance_to_the_next_conduction_band_eV": 0.46, "hole_mass_mₑ": 13, "hole_masses_by_direction_mₑ": {"at 2° from a": 8.2, "along b": 16, "at 2° from the normal to the ab plane": 18}, "hole_density_of_states_mass_mₑ": 13, "effective_density_of_valence_states_at_300_K_per_cm3": 1.2e+21, "valence_top_at": "near k = (0, 0.38, 0)", "distance_to_the_next_valence_band_eV": 0.0}, "structure": {"cell": {"a": 8.082, "b": 8.694, "c": 14.379, "beta": 124.02}, "sites": [["Cs", "4e", 0.2776, 0.0765, 0.7505], ["Ba", "2a", 0, 0, 0], ["Sr", "2d", 0.5, 0, 0.5], ["Br", "4e", 0.1628, 0.0228, 0.2568], ["Br", "4e", 0.2404, 0.6882, 0.0471], ["Br", "4e", 0.3685, 0.2016, 0.0488]], "relaxed_in": "r²SCAN+rVV10", "starting_structure": "a calculated one from the Alexandria database"}, "ground_state": {"method": "r²SCAN+rVV10", "program": "dft", "energy_above_hull_meV_per_atom": 45, "magnetic_order": "none"}, "notes_on_the_results": {"notes": ["With spin–orbit coupling the valence top is at Γ, so the holes' masses may differ from these."]}, "run_times": {"this_property": ["r²SCAN+rVV10 single point with band energies, 6 runs (20 atoms, 12 k-points): from 14 s (bands at 25 k-points) to 73 s (bands at 257 k-points) on 16 vCPUs (Intel Xeon), summing to 4.6 min.", "r²SCAN+rVV10 single point with band energies (20 atoms, 12 k-points, bands at 1 k-point): 14 s on 4 vCPUs (Intel Xeon).", "BoltzTraP2, band interpolation and Boltzmann transport (20 atoms, 19 bands, 503 irreducible k-points): 12 s on 4 vCPUs (AMD EPYC).", "Together these used 76 vCPU-minutes."]}}